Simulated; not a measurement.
{"formula": "CsSmMgTe3", "space_group": "Cmcm", "property": "effective masses", "method": {"name": "r²SCAN+rVV10 without spin–orbit coupling or phonons, as the bare bands' conductivity masses, averaged over each edge's carriers at 300 K", "program": "Our DFT code and BoltzTraP2 26.3.1", "known_error": "We have no test with 4f electrons in the core, and in our tests against HSE06 with spin–orbit coupling, r²SCAN's mean masses were 8% off for the electrons of 12 semiconductors and 13% off for the holes of nine, which were mostly too light."}, "notes": ["A carrier's mass is the harmonic mean over directions.", "The distance to the next band is the least at one k-point, among the states within 0.1 eV of the edge.", "Spin–orbit coupling on its heavy atoms can change the masses markedly.", "Real 4f levels, which are left out, can lie within the gap, and then take the place of a band edge.", "Coordinates of k are in the reciprocal axes of the conventional cell.", "The remaining notes are on the crystal's structure and ground state.", "Sm is calculated as trivalent, with its 4f electrons held in the core, so their moment and levels are left out. Its PAW file is pslibrary's, regenerated with an added f projector that was set by agreement with VASP.", "Sm's empty 4f level may really lie below the conduction band, and narrow the gap.", "The gap in r²SCAN+rVV10 is typically 20 to 30% too narrow, by our tests.", "With spin–orbit coupling a gap in r²SCAN+rVV10 is usually too narrow, so it needn't be nearer the real one than the gap without.", "The ground state's values with spin–orbit coupling are our DFT code's without it, plus the changes that VASP finds in r²SCAN, since our DFT code can't add it with our PAW files that hold 4f electrons in the core."], "caution": "The crystal's structure or ground state is in some doubt; see the notes after the results.", "structure": {"cell": {"a": 4.556, "b": 16.683, "c": 11.975}, "sites": [["Cs", "4c", 0, 0.2562, 0.25], ["Sm", "4a", 0, 0, 0], ["Mg", "4c", 0, 0.5397, 0.25], ["Te", "4c", 0, 0.9397, 0.25], ["Te", "8f", 0, 0.3747, 0.5531]], "relaxed_in": "r²SCAN+rVV10", "starting_structure": "a calculated one from the Alexandria database"}, "values": {"electron_mass_mₑ": 0.55, "electron_masses_by_direction_mₑ": {"along a": 0.27, "along c": 0.91, "along b": 1.6}, "electron_density_of_states_mass_mₑ": 0.8, "effective_density_of_conduction_states_at_300_K_per_cm3": 1.8e+19, "conduction_bottom_at": "zone-boundary point k = (0, 1, 0)", "distance_to_the_next_conduction_band_eV": 0.19, "hole_mass_mₑ": 0.58, "hole_masses_by_direction_mₑ": {"along a": 0.23, "along c": 2.2, "along b": 2.4}, "hole_density_of_states_mass_mₑ": 0.96, "effective_density_of_valence_states_at_300_K_per_cm3": 2.4e+19, "valence_top_at": "Γ", "distance_to_the_next_valence_band_eV": 0.0}, "ground_state": {"method": "r²SCAN+rVV10", "program": "our DFT code", "energy_above_hull_meV_per_atom": 0, "magnetic_order_without_4f_moments": "none"}, "notes_on_the_results": {"notes": ["The remaining notes are on the crystal's structure and ground state.", "The ground state's band edges weren't searched for again with spin–orbit coupling, so its gap with that may be too wide."]}, "run_times": {"this_property": ["Our DFT code, r²SCAN+rVV10 single point with band energies, 6 runs (12 atoms, 24 k-points): from 15 s (bands at 28 k-points) to 42 s (bands at 161 k-points) on 16 vCPUs (Intel Xeon), summing to 3.0 min.", "BoltzTraP2, band interpolation and Boltzmann transport (12 atoms, 7 bands, 609 irreducible k-points): 12 s on 4 vCPUs (AMD EPYC).", "Together these used 50 vCPU-minutes."]}}